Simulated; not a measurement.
{"formula": "SrCaSn2Te4", "space_group": "P2/m", "property": "lattice thermal conductivity", "of": {"temperature_K": 300}, "method": {"name": "the phonons' Boltzmann equation with three-phonon, four-phonon and isotope scattering, and wave-like tunnelling between branches, on forces from r²SCAN+rVV10", "program": "The DFT code, phono3py 4.13 and FourPhonon 1.3, with our own scripts for the force constants", "known_error": "In our test of r²SCAN near 300 K on 7 crystals with such strongly damped phonons, it was typically a factor of 1.4 from the measured value, and mostly too low."}, "notes": ["Sr and Ca are ordered here on sites with like surroundings, over which a real sample may mix them at random. The conductivity is the ordered model's. Scattering by disorder is left out, so the disordered alloy's may be several times lower, above all where it mixes unlike masses.", "The conductivity is a mean over directions, for the perfect lattice as it is at 0 K, whether or not that survives to this temperature.", "The force constants were fitted to the forces in 178 randomly displaced supercells, with Born charges found by perturbation theory with r²SCAN.", "The strongest bonds set the cubic forces' share, which says little of a loosely held atom.", "The carriers' medians are weighted by the heat that each mode carries, and that of the free path needn't be the product of the other two. These medians follow whichever modes still carry the heat, so more scattering can raise them.", "Branches are counted from the lowest at each wavevector.", "The phonons' mesh has 1,377 wavevectors, and a listed mode's share of the heat is that of all its equivalent wavevectors together. The modes nearest Γ also stand for the longer waves that the mesh misses, so their shares, and those of the lowest frequencies, depend on the mesh. The four-phonon rates are sampled at random, so the lifetime and share of a mode that is scattered mostly that way can be far off.", "Tunnelling between branches is in the conductivity, and is left out of the shares of the heat and of the medians.", "An element's sites are numbered in the order in which the structure lists them.", "Wavevectors q are in the reciprocal axes of the conventional cell.", "The values leave out spin–orbit coupling.", "The remaining notes are on the crystal's structure and ground state.", "The gap in r²SCAN+rVV10 is typically 20 to 30% too narrow, by our tests.", "With spin–orbit coupling a gap in r²SCAN+rVV10 is usually too narrow, so it needn't be nearer the real one than the gap without."], "caution": "Some of these results are doubtful; see the notes after them.", "values": {"conductivity_W_per_m_K": 1.5, "conductivity_by_axis_W_per_m_K": {"a": 1.5, "b": 1.5, "c": 1.4}, "principal_conductivities_W_per_m_K": [1.4, 1.5, 1.5], "isotopically_pure_conductivity_W_per_m_K": 1.5, "conductivity_in_100_nm_grains_W_per_m_K": 1.2, "conductivity_by_axis_within_one_100_nm_grain_W_per_m_K": {"a": 1.2, "b": 1.2, "c": 1.2}, "frequency_below_which_heat_is_carried_in_100_nm_grains_cm-1": {"50%": 40, "90%": 93}, "percent_of_heat_by_the_lowest_three_branches_in_100_nm_grains": 57, "lattice_thermal_diffusivity_mm2_per_s": 1.2, "isochoric_heat_capacity_MJ_per_m3_K": 1.21, "heat_carriers": {"median_free_path_nm": 16, "median_speed_km_per_s": 1.6, "median_lifetime_ps": 7.2, "percent_of_heat_capacity_that_carries_half_the_heat": 1.6}, "frequency_below_which_heat_is_carried_cm-1": {"50%": 34, "90%": 88}, "percent_of_heat_by_frequency_cm-1": {"0 to 20": 24, "20 to 40": 36, "40 to 60": 13, "60 to 80": 13, "80 to 100": 9, "100 to 120": 2, "over 120": 4}, "percent_of_heat_by_branch": {"1": 35, "2": 19, "3": 11, "4": 3, "5": 3, "6": 2, "7 to 24": 27}, "modes_that_carry_the_most_heat": [{"branch": 1, "at": "q = (1/9, 1/17, 0)", "equivalent_wavevectors": 4, "frequency_cm-1": 10, "speed_km_per_s": 1.6, "lifetime_ps": 120, "percent_of_heat": 1.8}, {"branch": 1, "at": "q = (0, 1/17, 0)", "equivalent_wavevectors": 2, "frequency_cm-1": 7, "speed_km_per_s": 1.6, "lifetime_ps": 220, "percent_of_heat": 1.7}, {"branch": 1, "at": "q = (0, 1/17, 1/9)", "equivalent_wavevectors": 4, "frequency_cm-1": 11, "speed_km_per_s": 1.7, "lifetime_ps": 110, "percent_of_heat": 1.7}, {"branch": 2, "at": "q = (0, 1/17, 1/9)", "equivalent_wavevectors": 4, "frequency_cm-1": 16, "speed_km_per_s": 3.4, "lifetime_ps": 20, "percent_of_heat": 1.2}, {"branch": 1, "at": "q = (1/9, 0, −1/9)", "equivalent_wavevectors": 2, "frequency_cm-1": 9, "speed_km_per_s": 1.6, "lifetime_ps": 140, "percent_of_heat": 1.2}, {"branch": 2, "at": "q = (1/9, 1/17, 0)", "equivalent_wavevectors": 4, "frequency_cm-1": 16, "speed_km_per_s": 3.4, "lifetime_ps": 18, "percent_of_heat": 1.2}, {"branch": 3, "at": "q = (0, 0, 1/9)", "equivalent_wavevectors": 2, "frequency_cm-1": 17, "speed_km_per_s": 3.4, "lifetime_ps": 29, "percent_of_heat": 1.1}, {"branch": 2, "at": "q = (1/9, 0, −1/9)", "equivalent_wavevectors": 2, "frequency_cm-1": 9, "speed_km_per_s": 1.6, "lifetime_ps": 110, "percent_of_heat": 1.0}], "heat_capacity_weighted_anharmonic_linewidth_percent_of_frequency": 5.0, "that_linewidth_without_four_phonon_scattering_percent": 3.2, "cubic_forces_at_classical_thermal_displacements_percent_of_harmonic": 23, "four_phonon_percent_of_heat_carrying_phonons_scattering": 22, "tunnelling_percent_of_conductivity": 16}, "structure": {"cell": {"a": 7.88, "b": 4.547, "c": 7.949, "beta": 109.26}, "sites": [["Sr", "1a", 0, 0, 0], ["Ca", "1e", 0.5, 0.5, 0], ["Sn", "1f", 0, 0.5, 0.5], ["Sn", "1g", 0.5, 0, 0.5], ["Te", "2m", 0.2555, 0, 0.7471], ["Te", "2n", 0.259, 0.5, 0.2567]], "relaxed_in": "r²SCAN+rVV10", "starting_structure": "a calculated one from the Alexandria database"}, "ground_state": {"method": "r²SCAN+rVV10", "program": "dft", "energy_above_hull_meV_per_atom": 61, "magnetic_order": "none"}, "notes_on_the_results": {"notes": ["The direction of the lowest principal value lies 18° from the normal to a and b.", "The conductivity would be 35% higher without four-phonon scattering, and unchanged in the relaxation-time approximation.", "Our own correction for the longest sound waves, which phono3py's mesh samples poorly, gives 7% of the conductivity.", "The grains' walls are taken to scatter every phonon. The conductivity in grains includes 0.24 W/(m K) of tunnelling, which was calculated again with the walls' scattering added to the modes' widths. The values by axis within one grain include tunnelling.", "Tunnelling isn't calculated again for the mean values without four-phonon scattering and with one isotope of each element, but is held at 0.24 W/(m K).", "By the fitted force constants, the lowest optical mode at Γ is 41 cm⁻¹, moving the atoms mostly along b, with 63% of its kinetic energy on Sn (48% on Sn1 and 15% on Sn2) and 28% on Te (18% on Te2 and 10% on Te1); and the lowest mode of the waves that double the cell, at q = (1/2, 0, 1/2), is 33 cm⁻¹, moving the atoms mostly along b, with 51% of its kinetic energy on Te (51% on Te2), 31% on Sn (31% on Sn2) and 18% on Sr. Under 40 cm⁻¹ the fit can be off by tens of cm⁻¹, and can hide a weak instability. A mode can be low because its atoms are heavy, so these shares needn't show which atom is held most loosely.", "At 300 K its phonons are strongly damped. Heat then also shifts their frequencies, which is left out, and can change the value by a third or more.", "A separate calculation of its harmonic spectrum, by frozen waves, found no imaginary mode at its own wavevectors."]}, "run_times": {"this_property": ["Drawing of randomly displaced supercells: 2 s on 4 vCPUs (AMD EPYC).", "r²SCAN+rVV10 single point, 128 runs: from 8 s (40 atoms, 4 k-points) to 23 s (40 atoms, 12 k-points) on 16 vCPUs, summing to 28 min.", "r²SCAN+rVV10 single point, 54 runs: from 19 s (32 atoms, 4 k-points) to 30 s (24 atoms, 2×2×2 k-mesh) on 4 vCPUs (AMD EPYC), summing to 21 min.", "r²SCAN DFPT permittivity and Born charges with their ground state (8 atoms, 100 k-points, further k-points of its own for the field's response): 61 s on 16 vCPUs (AMD EPYC).", "phono3py and FourPhonon, phonon Boltzmann transport with three-phonon scattering and randomly sampled four-phonon processes, after a fit of force constants to given forces (8 atoms, 1,377 three-phonon q-points): 5.8 min on 16 vCPUs (AMD EPYC).", "Together these used 11 vCPU-hours."]}}